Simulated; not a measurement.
{"formula": "ZnMn2O4", "space_group": "I4_1/amd", "property": "surface energy and band edges", "of": {"face": "(1 0 1)", "termination": "half a plane of Mn, with Zn at 0.61 Å beneath it as cut"}, "method": {"name": "r²SCAN+U (U = 1.7 eV on Mn) on a slab, with HSE06 for the band edges that are marked so", "program": "dft", "known_error": "Magnets with a gap are untested, and on ten faces of other crystals ionisation energies were on average 0.8 eV too low in r²SCAN and 0.4 eV off in HSE06, and up to 1.7 and 1.1 too low. No slab in those tests had a U."}, "notes": ["The slab was started in the crystal's magnetic order, and no other was tried at the face.", "The band edges are the crystal's own, and leave out the face's states in the gap.", "The moments are sizes, for each element's outermost atoms, however deep those lie. Each is within a sphere whose radius is about 0.4 of its atom's shortest bond, so a change in that bond at the face changes the value by that alone.", "The cut leaves half of one plane on each side, and a face that ends in a whole plane can have very different values.", "The cut breaks 9.6 Mn–O (1.92 to 2.28 Å) and 6.4 Zn–O (1.97 Å) bonds per nm², for the two new faces together.", "The slab is bare and stoichiometric. A learned potential (PET-OMat) chose its cut and starting positions, from which r²SCAN+U relaxed it, with its middle held. A reconstruction may have been missed.", "The remaining notes are on the crystal's structure and ground state.", "In our tests on oxides, the gap in r²SCAN with a U missed measured ones by 0.5 eV on average, and was about as often too wide as too narrow.", "r²SCAN+U can choose the wrong magnetic order, or give one to a crystal that really has none."], "caution": "Some of these results are doubtful; see the notes after them.", "values": {"surface_energy_J_per_m2": 1.39, "ionisation_energy_eV": 4.26, "electron_affinity_eV": 2.78, "ionisation_energy_hse06_eV": 4.97, "electron_affinity_hse06_eV": 2.04, "gap_at_face_eV": 1.05, "filled_surface_states_above_valence_top_eV": 0.25, "empty_surface_states_below_conduction_bottom_eV": 0.18, "tensile_surface_stress_averaged_over_directions_N_per_m": -0.7, "outer_atoms_move_out_from_slab_middle_A": {"Mn": -0.09}, "moment_within_spheres_of_topmost_atoms_μB": {"Mn": 3.88}, "their_moment_within_spheres_in_the_crystal_μB": {"Mn": 3.33}}, "structure": {"origin_choice": 2, "cell": {"a": 5.721, "c": 9.265}, "sites": [["Zn", "4a", 0, 0.75, 0.125], ["Mn", "8d", 0, 0, 0.5], ["O", "16h", 0, 0.0237, 0.2546]], "relaxed_in": "r²SCAN+U (U = 1.7 eV on Mn)", "starting_structure": "a measured one from the Crystallography Open Database", "slab": {"atoms": 140, "thickness_A": 24.3, "surface_cell": {"a": 6.16, "b": 10.14, "gamma": 85.4}}}, "ground_state": {"method": "r²SCAN+U", "program": "dft", "energy_above_hull_meV_per_atom": 0, "magnetic_order": "antiferromagnetic"}, "notes_on_the_results": {"notes": ["In HSE06 the crystal and the slab may have their open shells in different states, so its band edges are less sure.", "In the slab's middle, the orbitals that have a U started from the crystal's own filling. Near its faces they went on from a thinner slab's, which had started from that too. The free atoms were slightly shaken. Some or all of the outer Mn ions ended in another filling than the crystal's. The outer ions' other fillings weren't searched, and one may lie lower.", "The remaining notes are on the crystal's structure and ground state.", "In its magnetic order, a distortion strains the crystal by up to 0.4%, which is averaged out in the structure that is given."]}, "run_times": {"this_property": ["The learned potential PET-OMat, first guess at the structure, which DFT may not use (14 atoms): 13 s on 4 vCPUs (AMD EPYC).", "The learned potential PET-OMat, screening and relaxations of candidate slabs, 3 runs (at most 96 atoms): from 87 s (1 face) to 4.3 min (13 faces) on 16 vCPUs (AMD EPYC), summing to 8.3 min.", "r²SCAN+U relaxation in a fixed cell, 15 runs (spin-polarised): from 19 s (14 atoms, 80 k-points, 5 steps) to 10 min (140 atoms, 9 k-points, cell with vacuum, 6 steps) on 16 vCPUs, summing to 44 min.", "r²SCAN+U single point, 22 runs (spin-polarised): from 7 s (28 atoms, 54 k-points) to 21 min (70 atoms, 81 k-points, cell with vacuum) on 16 vCPUs, summing to 85 min.", "r²SCAN+U single point, 2 runs (14 atoms, spin-polarised): 31 s (80 k-points) and 35 s (96 k-points) on 4 vCPUs (Intel Xeon).", "r²SCAN+U single point with band energies, 3 runs (140 atoms, spin-polarised, cell with vacuum): from 10 min (8 k-points, bands at 17 k-points) to 24 min (16 k-points, bands at 17 k-points) on 16 vCPUs (Intel Xeon), summing to 49 min.", "r²SCAN+U single point with band energies (14 atoms, 4×4×4 k-mesh, bands at 1 k-point, spin-polarised): 19 s on 4 vCPUs (Intel Xeon).", "HSE06 single point with band energies (14 atoms, 4×4×4 k-mesh, bands at 5 k-points, spin-polarised): 29 s on 16 vCPUs (AMD EPYC).", "HSE06 single point, 3 runs (84 atoms, 4 k-points, spin-polarised, cell with vacuum): 68 min to 2.0 h each on 32 vCPUs (Intel Xeon), summing to 4.3 h.", "HSE06 single point (42 atoms, 16 k-points, spin-polarised, cell with vacuum): 68 min on 16 vCPUs (AMD EPYC).", "Together these used 205 vCPU-hours.", "These runs were for 5 cuts of its faces together."]}}